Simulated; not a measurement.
{"formula": "GeAsTe3", "space_group": "P2_1/m", "property": "surface energy and work function", "of": {"face": "(0 0 1)", "terminations": ["2 Te, with 2 Ge at 1.72 Å beneath it as cut", "As, with Te at 1.47 Å beneath it as cut"]}, "method": {"name": "r²SCAN+rVV10 on a slab", "program": "dft", "known_error": "In our r²SCAN tests, work functions were 0.2 eV too low on average and up to 0.7 (37 faces of 16 crystals), and five elements' mean surface energies within 21% of measurement; compounds' are untested."}, "notes": ["The surface stress is rough: in our test on one face of a metal, it went from 0.8 to 1.9 N/m with the mesh and the thickness.", "The cut breaks 10.7 As–Te (2.95 to 3.11 Å) bonds per nm², for the two new faces together.", "The slab's two sides differ, so its energy and stress are their means, and any pair of numbers is in the order of the terminations.", "The slab is bare and stoichiometric. A learned potential (PET-OMat) chose its cut and starting positions, from which r²SCAN+rVV10 relaxed it, with its middle held. A reconstruction may have been missed, and no other thickness was tried.", "The values leave out spin–orbit coupling."], "caution": "Some of these results are doubtful; see the notes after them.", "structure": {"cell": {"a": 7.128, "b": 3.934, "c": 10.529, "beta": 103.98}, "sites": [["Ge", "2e", 0.2267, 0.25, 0.0036], ["As", "2e", 0.3803, 0.25, 0.3507], ["Te", "2e", 0.5157, 0.25, 0.8295], ["Te", "2e", 0.7468, 0.25, 0.495], ["Te", "2e", 0.9672, 0.25, 0.1656]], "relaxed_in": "r²SCAN+rVV10", "starting_structure": "a calculated one from the Alexandria database", "slab": {"atoms": 20, "thickness_A": 20.4, "surface_cell": {"a": 3.93, "b": 7.13, "gamma": 90.0}}}, "values": {"mean_surface_energy_J_per_m2": 0.33, "work_function_eV": [5.13, 4.24], "mean_tensile_surface_stress_averaged_over_directions_N_per_m": 0.3, "outer_atoms_move_out_from_slab_middle_A": [{"Te": {"least": -0.23, "greatest": -0.07}}, {"As": -0.27}]}, "ground_state": {"method": "r²SCAN+rVV10", "program": "dft", "energy_above_hull_meV_per_atom": 52, "magnetic_order": "none"}, "notes_on_the_results": {"notes": ["The atoms of so soft a crystal can stay where the learned potential left them, with forces under the limit, so the outer atoms' moves are unsure.", "Another cut of this face gives 0.38 J/m², as the mean of its two sides.", "Another cut of this face, which the learned potential puts about as low or lower, wasn't calculated to the end or failed a check.", "The remaining notes are on the crystal's structure and ground state.", "Another structure of this formula, one built by analogy with a form of SnGeTe₃, in space group P-31m, whose strongest bonds, judged by their lengths, form layers, lies 37 meV per atom below the crystal."]}, "run_times": {"this_property": ["The learned potential PET-OMat, first guess at the structure, which DFT may not use (10 atoms): 12 s on 4 vCPUs (AMD EPYC).", "The learned potential PET-OMat, screening and relaxations of candidate slabs, 3 runs (at most 112 atoms): from 47 s (1 face) to 3.6 min (13 faces) on 16 vCPUs (AMD EPYC), summing to 5.2 min.", "r²SCAN+rVV10 relaxation in a fixed cell (20 atoms, 40 k-points, cell with vacuum, 6 steps): 5 s on one H100 GPU.", "r²SCAN+rVV10 relaxation in a fixed cell, 6 runs (cell with vacuum): from 58 s (20 atoms, 40 k-points, 8 steps) to 3.7 min (40 atoms, 20 k-points, 8 steps) on 16 vCPUs, summing to 12 min.", "r²SCAN+rVV10 single point, 2 runs: 58 s (10 atoms, 700 k-points) and 2.1 min (20 atoms, 70 k-points, cell with vacuum) on 4 vCPUs.", "r²SCAN+rVV10 single point, 11 runs: from 22 s (10 atoms, 840 k-points) to 2.5 min (40 atoms, 49 k-points, cell with vacuum) on 16 vCPUs, summing to 13 min.", "Together these used 8.1 vCPU-hours and 5 s of an H100.", "These runs were for 7 cuts of its faces together."]}}